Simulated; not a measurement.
{"series": "Core levels of the products of the adsorption of the compounds MF3 on Mo(110), with half a layer of O in threefold hollows (2×1)", "what_changes": "the central atom M", "about": "These values are gathered from the members' own records, and the series may have further members that aren't given here. A pair of members is compared in the methods that have both. The methods disagree on it if two put it in opposite orders, each by more than any stated margin, and it's otherwise too close to tell if one is within that margin. Signs are counted likewise. A percentage is null where the mean size is within the margin. Agreement between methods doesn't show that they're right.", "quantities": [{"quantity": "F 1s binding energy from the Fermi level, in eV", "methods_and_checks": ["Plane-wave PAW DFT in VASP 6.6.1, as the difference of total energies with and without a core hole, corrected on a surface for the hole's periodic images. Each functional takes the same structure, which r²SCAN+rVV10 in our DFT code relaxed, mostly from a learned potential's proposal. Each element's binding energies are tied to one measured line, so the functionals' agreement on their size shows little, and it's their changes between members that test them. The runs have a frozen core, and on our test molecules r²SCAN's 2p shifts of Al, Si, P and S were on average 6 to 7% larger than all-electron PySCF's, by up to 0.6 eV, and some metals' were off by as large a share or more. A small shift whose initial- and final-state parts nearly cancel can be off by a larger one. A member with unlike atoms of an element gives the sort that its note names. Unless the quantity names an element, that atom can be of another element from one member to the next, as the one that binds comes first. Outside metals each face has its own zero, its vacuum level, so a change of binding energy between faces includes that of their potentials, and spectra wouldn't show it as it stands. Members can differ in their site and coverage, and their own records have the known errors."], "members": [{"member": "NF3", "note": "1s of F, bonded to 2 Mo of the surface; the mean of 1 at 683.45 and 2 at 683.79 in r²SCAN; its sort is unchecked against measurements", "r²SCAN": 683.68, "RPBE": 683.69, "PBEsol": 683.81}, {"member": "ClF3", "note": "1s of F, bonded to 3 Mo of the surface; its sort is unchecked against measurements", "r²SCAN": 684.52, "RPBE": 684.47, "PBEsol": 684.62}], "agreement": {"margin": 0.1, "all methods": {"on_each_member's_sign": {"agree": 2, "disagree": 0}, "on_each_pair's_order": {"agree": 1, "disagree": 0}}, "RPBE against r²SCAN": {"on_each_member's_sign": {"agree": 2, "disagree": 0}, "on_each_pair's_order": {"agree": 1, "disagree": 0}, "mean_difference": -0.02, "mean_absolute_difference_as_percent_of_the_mean_size": 0.0, "mean_absolute_difference_in_changes_between_members_as_percent_of_their_mean_size": 7.1}, "PBEsol against r²SCAN": {"on_each_member's_sign": {"agree": 2, "disagree": 0}, "on_each_pair's_order": {"agree": 1, "disagree": 0}, "mean_difference": 0.115, "mean_absolute_difference_as_percent_of_the_mean_size": 0.0, "mean_absolute_difference_in_changes_between_members_as_percent_of_their_mean_size": 3.6}}}, {"quantity": "shift of the named atom's line from the free molecule's, in eV", "methods_and_checks": ["Plane-wave PAW DFT in VASP 6.6.1, as the difference of total energies with and without a core hole, corrected on a surface for the hole's periodic images. Each functional takes the same structure, which r²SCAN+rVV10 in our DFT code relaxed, mostly from a learned potential's proposal. Each element's binding energies are tied to one measured line, so the functionals' agreement on their size shows little, and it's their changes between members that test them. The runs have a frozen core, and on our test molecules r²SCAN's 2p shifts of Al, Si, P and S were on average 6 to 7% larger than all-electron PySCF's, by up to 0.6 eV, and some metals' were off by as large a share or more. A small shift whose initial- and final-state parts nearly cancel can be off by a larger one. A member with unlike atoms of an element gives the sort that its note names. Unless the quantity names an element, that atom can be of another element from one member to the next, as the one that binds comes first. Outside metals each face has its own zero, its vacuum level, so a change of binding energy between faces includes that of their potentials, and spectra wouldn't show it as it stands. Members can differ in their site and coverage, and their own records have the known errors."], "members": [{"member": "NF3", "note": "1s of F, bonded to 2 Mo of the surface; the mean of 1 at -6.25 and 2 at -5.91 in r²SCAN; counted from free NF3's F bonded to N; its sort is unchecked against measurements", "r²SCAN": -6.02, "RPBE": -6.0, "PBEsol": -5.8}, {"member": "ClF3", "note": "2p3/2 of Cl, bonded to 3 Mo of the surface; counted from free ClF3's Cl bonded to 3 F; its sort is unchecked against measurements", "r²SCAN": -9.0, "RPBE": -8.82, "PBEsol": -8.59}], "agreement": {"margin": 0.1, "all methods": {"on_each_member's_sign": {"agree": 2, "disagree": 0}, "on_each_pair's_order": {"agree": 1, "disagree": 0}}, "RPBE against r²SCAN": {"on_each_member's_sign": {"agree": 2, "disagree": 0}, "on_each_pair's_order": {"agree": 1, "disagree": 0}, "mean_difference": 0.1, "mean_absolute_difference_as_percent_of_the_mean_size": 1.3, "mean_absolute_difference_in_changes_between_members_as_percent_of_their_mean_size": 5.4}, "PBEsol against r²SCAN": {"on_each_member's_sign": {"agree": 2, "disagree": 0}, "on_each_pair's_order": {"agree": 1, "disagree": 0}, "mean_difference": 0.315, "mean_absolute_difference_as_percent_of_the_mean_size": 4.2, "mean_absolute_difference_in_changes_between_members_as_percent_of_their_mean_size": 6.4}}}, {"quantity": "shift from the substrate's own line, of a surface atom that the species has changed, in eV", "methods_and_checks": ["Plane-wave PAW DFT in VASP 6.6.1, as the difference of total energies with and without a core hole, corrected on a surface for the hole's periodic images. Each functional takes the same structure, which r²SCAN+rVV10 in our DFT code relaxed, mostly from a learned potential's proposal. Each element's binding energies are tied to one measured line, so the functionals' agreement on their size shows little, and it's their changes between members that test them. The runs have a frozen core, and on our test molecules r²SCAN's 2p shifts of Al, Si, P and S were on average 6 to 7% larger than all-electron PySCF's, by up to 0.6 eV, and some metals' were off by as large a share or more. A small shift whose initial- and final-state parts nearly cancel can be off by a larger one. A member with unlike atoms of an element gives the sort that its note names. Unless the quantity names an element, that atom can be of another element from one member to the next, as the one that binds comes first. Outside metals each face has its own zero, its vacuum level, so a change of binding energy between faces includes that of their potentials, and spectra wouldn't show it as it stands. Members can differ in their site and coverage, and their own records have the known errors."], "members": [{"member": "NF3", "note": "3d5/2 of surface Mo bonded to O and 9 Mo, and to N and F of the species; its sort is unchecked against measurements", "r²SCAN": 0.54, "RPBE": 0.49, "PBEsol": 0.48}, {"member": "ClF3", "note": "3d5/2 of surface Mo bonded to O and 10 Mo, and to F of the species; its sort is unchecked against measurements", "r²SCAN": 0.31, "RPBE": 0.26, "PBEsol": 0.26}], "agreement": {"margin": 0.1, "all methods": {"on_each_member's_sign": {"agree": 2, "disagree": 0}, "on_each_pair's_order": {"agree": 1, "disagree": 0}}, "RPBE against r²SCAN": {"on_each_member's_sign": {"agree": 2, "disagree": 0}, "on_each_pair's_order": {"agree": 1, "disagree": 0}, "mean_difference": -0.05, "mean_absolute_difference_as_percent_of_the_mean_size": 11.8, "mean_absolute_difference_in_changes_between_members_as_percent_of_their_mean_size": 0.0}, "PBEsol against r²SCAN": {"on_each_member's_sign": {"agree": 2, "disagree": 0}, "on_each_pair's_order": {"agree": 1, "disagree": 0}, "mean_difference": -0.055, "mean_absolute_difference_as_percent_of_the_mean_size": 12.9, "mean_absolute_difference_in_changes_between_members_as_percent_of_their_mean_size": 4.3}}}]}